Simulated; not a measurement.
{"formula": "MnCo3Ga2", "space_group": "P-3m1", "property": "surface energy and work function", "of": {"face": "(0 0 0 1)", "termination": "half a plane of Ga, with Co at 0.79 Å and Ga at 1.74 Å beneath it as cut"}, "method": {"name": "r²SCAN on a slab", "program": "dft", "known_error": "In our r²SCAN tests on four faces of Fe and Ni, work functions were 0.25 to 1.0 eV too low, and Fe's mean surface energy matched measurement; other magnets' are untested."}, "notes": ["The slab was started in the crystal's magnetic order, and no other was tried at the face.", "The surface stress is rough: in our test on one face of a metal, it went from 0.8 to 1.9 N/m with the mesh and the thickness.", "The moments are sizes, for each element's outermost atoms, however deep those lie. Each is within a sphere whose radius is about 0.4 of its atom's shortest bond, so a change in that bond at the face changes the value by that alone.", "The cut leaves half of one plane on each side, and a face that ends in a whole plane can have very different values.", "The cut breaks 42.6 Co–Ga (2.43 to 2.53 Å) and 21.3 Co–Co (2.81 Å) bonds per nm², for the two new faces together.", "The slab is bare and stoichiometric. A learned potential (PET-OMat) chose its cut and starting positions, from which r²SCAN relaxed it. A reconstruction may have been missed, and no other thickness was tried.", "The remaining notes are on the crystal's structure and ground state.", "r²SCAN can give a metal moments that are too large, or that the real one lacks, and can choose the wrong order."], "caution": "Some of these results are doubtful; see the notes after them.", "values": {"surface_energy_J_per_m2": 2.0, "work_function_eV": 4.61, "tensile_surface_stress_averaged_over_directions_N_per_m": 0.7, "outer_atoms_move_out_from_slab_middle_A": {"Ga": 0.01}, "moment_within_spheres_of_topmost_atoms_μB": {"Co": {"least": 1.52, "greatest": 1.88}, "Mn": 3.13}, "their_moment_within_spheres_in_the_crystal_μB": {"Co": 0.67, "Mn": 3.15}}, "structure": {"cell": {"a": 4.032, "c": 9.896}, "sites": [["Mn", "2d", "1/3", "2/3", 0.1651], ["Co", "2c", 0, 0, 0.2544], ["Co", "2d", "1/3", "2/3", 0.4201], ["Co", "2d", "1/3", "2/3", 0.9176], ["Ga", "1a", 0, 0, 0], ["Ga", "1b", 0, 0, 0.5], ["Ga", "2d", "1/3", "2/3", 0.6754]], "relaxed_in": "r²SCAN", "starting_structure": "a guess, made by putting other elements into another crystal's structure, and relaxing or resizing it with learned potentials", "slab": {"atoms": 48, "thickness_A": 19.8, "surface_cell": {"a": 4.03, "b": 6.98, "gamma": 90.0}}}, "ground_state": {"method": "r²SCAN", "program": "dft", "energy_above_hull_meV_per_atom": 0, "magnetic_order": "antiferromagnetic"}, "notes_on_the_results": {"notes": ["Those differ slightly, which adds to the error of any difference between the runs, and can by itself fail a check.", "Another cut of this face gives 1.88 J/m², as the mean of its two sides.", "Another cut of this face gives 1.81 J/m², as the mean of its two sides."]}, "run_times": {"this_property": ["The learned potential PET-OMat, first guess at the structure, which DFT may not use (24 atoms): 12 s on 4 vCPUs (AMD EPYC).", "The learned potential PET-OMat, screening and relaxations of candidate slabs, 3 runs (at most 96 atoms): from 34 s (1 face) to 1.9 min (6 faces) on 16 vCPUs, summing to 4.2 min.", "r²SCAN relaxation in a fixed cell, 4 runs (spin-polarised, cell with vacuum): from 33 s (24 atoms, 81 k-points, 5 steps) to 20 min (96 atoms, 18 k-points, 7 steps) on 16 vCPUs (AMD EPYC), summing to 33 min.", "r²SCAN single point, 9 runs (spin-polarised): from 1.9 min (24 atoms, 196 k-points, cell with vacuum) to 23 min (96 atoms, 42 k-points, cell with vacuum) on 16 vCPUs, summing to 52 min.", "r²SCAN relaxation in a fixed cell (48 atoms, 54 k-points, spin-polarised, cell with vacuum, 6 steps): 77 min on 16 vCPUs (AMD EPYC).", "Together these used 44 vCPU-hours.", "These runs were for 5 cuts of its faces together."]}}